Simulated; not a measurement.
{"material": "amorphous Ge₃₃Sb₁₃S₄₂.₁Se₁₁.₉", "family": "chalcogenide glasses", "design": {"Ge": 33, "As": 0, "Sb": 13, "Si": 0, "Ga": 0, "chalcogens": {"S": 78, "Se": 22}}, "nominal_atomic_percent": {"Ge": 33, "Sb": 13, "S": 42.12, "Se": 11.88}, "method": "A learned potential (a NEP fitted to r²SCAN-D3) cooled 16 melts of about 400 atoms from 1400 K at 0.5 K/ps in LAMMPS. The melts were cooled under 0.1 GPa, which was then released. The densities and neighbours are the potential's, at 300 K, over the 16 that stayed amorphous. The mean coordination counts an atom's neighbours, which lie within 1.18 times the sum of the covalent radii. The neighbours are counted in the same way. The rest are means over small cells, which the potential quenched faster. r²SCAN-D3 in the DFT code relaxed the atoms without spin, in a cell whose volume the potential had set, and HSE06 was run on the result. A gap lies between a cell's highest filled and lowest empty levels at Γ. The gap without tail states leaves about four orbitals per hundred atoms out of each band. The formation energy is from the elements' crystals, with no correction. The quench is many orders of magnitude faster than any real melt's, and the glass has no hydrogen or pores, so a deposited film may be denser or lighter. This composition may crystallise or unmix when it is really melted. In tests r²SCAN-D3 lowered the potential's resting cells by 20 to 75 meV/atom, so the potential's structures are approximate.", "check_against_measurements": {"summary": "This method's density was compared with 44 bulk chalcogenide glasses. It was 5% low on average and 12% low at worst, and a change between any two was off by 4.4% (root mean square). Between like glasses of one series it did no better than keeping the volume of an atom constant. The error follows the composition, for a reason that is unchecked. Ge–As–Se glasses with at most 25% Ge and at least 60% Se were 6 to 10% too light and GeS₂ 12%, while selenides with 33 to 40% Ge were within 2%, glasses with Ga within about 3%, and tellurides 0 to 5% too light. The number density is the same quantity over the known mean mass, so it has the same errors. No deposited film was compared, and nor was any gap, formation energy or coordination number.", "properties": {"density": {"bar": "met", "least_change_taken_as_resolved": "13%"}, "number density": {"bar": "met", "least_change_taken_as_resolved": "13%"}}}, "density_g_per_cm3": {"mean": 3.875, "standard_error": 0.008}, "atoms_per_nm3": {"mean": 37.223, "standard_error": 0.078}, "mean_coordination": {"mean": 2.802, "standard_error": 0.007}, "formation_energy_ev_per_atom": {"mean": -0.188, "standard_error": 0.003}, "r2scan_gap_ev": {"mean": 0.922, "standard_error": 0.137}, "r2scan_gap_without_tail_states_ev": {"mean": 1.699, "standard_error": 0.069}, "hse06_gap_ev": {"mean": 1.276, "standard_error": 0.169}, "hse06_gap_without_tail_states_ev": {"mean": 2.129, "standard_error": 0.075}, "each_glass_density_g_per_cm3": [3.836, 3.855, 3.882, 3.912, 3.828, 3.901, 3.89, 3.912, 3.846, 3.917, 3.88, 3.822, 3.872, 3.921, 3.873, 3.844], "neighbours": {"Ge": {"Ge": {"number": 0.585, "distance_angstrom": 2.549}, "Sb": {"number": 0.235, "distance_angstrom": 2.741}, "S": {"number": 2.214, "distance_angstrom": 2.304}, "Se": {"number": 0.642, "distance_angstrom": 2.451}}, "Sb": {"Ge": {"number": 0.597, "distance_angstrom": 2.741}, "Sb": {"number": 0.558, "distance_angstrom": 2.958}, "S": {"number": 1.456, "distance_angstrom": 2.519}, "Se": {"number": 0.451, "distance_angstrom": 2.685}}, "S": {"Ge": {"number": 1.735, "distance_angstrom": 2.304}, "Sb": {"number": 0.449, "distance_angstrom": 2.519}}, "Se": {"Ge": {"number": 1.784, "distance_angstrom": 2.451}, "Sb": {"number": 0.493, "distance_angstrom": 2.685}}}, "small_cells": {"asked": 6, "relaxed": 6, "with_hse06": 6, "whose_relaxation_ended_early": 0, "with_crystalline_order": 0}, "run_times": ["a learned potential's quench at 0.5 K/ps in LAMMPS, 4 melts to a run, 4 runs (399 to 401 atoms): 6,506 to 8,489 s each on 4 vCPUs (AMD EPYC).", "a learned potential's quench of 6 small cells in LAMMPS (78 atoms): 281 s on 4 vCPUs (AMD EPYC).", "r²SCAN-D3 relaxation, 6 runs (78 to 79 atoms): 89 to 433 s each on 16 vCPUs (AMD EPYC).", "r²SCAN-D3 single point, 6 runs (78 to 79 atoms): 8 to 15 s each on 16 vCPUs (AMD EPYC).", "HSE06 single point, 6 runs (78 to 79 atoms): 20 to 29 s each on 16 vCPUs (AMD EPYC)."]}